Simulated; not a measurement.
{"formula": "SrCa3N2I2", "space_group": "P3m1", "property": "orbital make-up of the electronic states", "method": {"name": "r²SCAN, with Löwdin's projections of the states", "program": "our DFT code", "known_error": "In our tests on 61 crystals, our DFT code and VASP agreed within 0.05 eV on a centre and 1 point on a share nine times in ten, but another choice of orbitals often changes a share by 10 to 60% of itself, and typically moves a centre by 0.1 eV, or by 0.3 for an early metal's d and 0.7 for a metal's p."}, "notes": ["Our DFT code projects the states on free atoms' orbitals, made orthogonal by Löwdin's method, and our own script averages over energy, so counts and shares are approximate.", "A shell's centre is the mean energy of the middle 80% of its filled states, over all its element's atoms, and its marks are the means around their 10% and 90% points. Its count includes its share of the bonds, so a formally empty shell has one too.", "What a shell has below the lowest energy that is counted, as in the 2s bands of N, O and F, is left out, so its count can be short.", "Energies are from the valence-band top, and states are counted down to −12 eV. A shell may have gaps between its marks, so its centre is a mean and needn't be a level. Weight in a distant band can pull a mark far out, and the centre too.", "The shares of the highest filled and the lowest empty state are means over any states that are degenerate with them. Those within 0.3 eV can differ, since a flatter band nearby can outweigh that state.", "The rest of the states lies in shells that aren't named, such as most elements' outer s, or in no orbital, as between the atoms. Most metals' empty p shells aren't projected on, so their neighbours' counts and shares take in part of that weight.", "The empty d shells of Sr and Ca are projected on for the shares, and not for the counts.", "The d shells of Sr and Ca are wide enough to take in part of the neighbours' states, so their weight in the filled states can be too high.", "These states are calculated without spin–orbit coupling, which would split I 5p.", "The remaining notes are on the crystal's structure and ground state.", "The gap in r²SCAN is typically 20 to 30% too narrow, by our tests."], "structure": {"cell": {"a": 3.855, "c": 14.779}, "sites": [["Sr", "1a", 0, 0, 0], ["Ca", "1a", 0, 0, 0.3405], ["Ca", "1b", "1/3", "2/3", 0.5007], ["Ca", "1b", "1/3", "2/3", 0.8287], ["N", "1c", "2/3", "1/3", 0.4204], ["N", "1c", "2/3", "1/3", 0.9087], ["I", "1a", 0, 0, 0.6645], ["I", "1b", "1/3", "2/3", 0.1767]], "relaxed_in": "r²SCAN", "starting_structure": "a calculated one from the Open Quantum Materials Database"}, "values": {"filled_shells": {"N 2p": {"electrons_per_atom": 4.9, "centre_eV": -0.4, "lower_mark_eV": -1.0, "upper_mark_eV": -0.1}, "I 5p": {"electrons_per_atom": 5.7, "centre_eV": -3.08, "lower_mark_eV": -4.3, "upper_mark_eV": -1.5}}, "shares_within_0.3_eV_of_the_valence_band_top_percent": {"N 2p": 76, "Ca 3d": 13, "Sr 4d": 5, "I 5p": 2, "the rest": 4}, "shares_within_0.3_eV_of_the_conduction_band_bottom_percent": {"Ca 3d": 50, "Sr 4d": 39, "N 2p": 1, "I 5p": 1, "the rest": 9}, "shares_of_the_highest_filled_state_percent": {"N 2p": 78, "Ca 3d": 11, "Sr 4d": 7, "I 5p": 1, "the rest": 3}, "shares_of_the_lowest_empty_state_percent": {"Ca 3d": 53, "Sr 4d": 36, "N 2p": 1, "the rest": 10}}, "ground_state": {"method": "r²SCAN", "program": "our DFT code", "energy_above_hull_meV_per_atom": 10, "magnetic_order": "none"}, "run_times": {"this_property": ["Our DFT code, r²SCAN single point with density of states, 2 runs (8 atoms, 192 k-points, 1,156-point k-mesh for the density of states): 15 to 23 s each on 16 vCPUs (Intel Xeon).", "Of these, the runs added for the analysis of the shells (methods run: r²SCAN) used 4.0 vCPU-minutes.", "Of these, the runs added for the analysis of the band edges (methods run: r²SCAN) used 6.1 vCPU-minutes.", "A calculation may also rest on runs that weren't added for it."]}}